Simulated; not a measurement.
{"property": "hyperfine couplings of a paramagnetic defect, as ESR and ENDOR would see them", "host": "crystalline InGaZnO₄, with Ga and Zn ordered in rows", "formula": "InGaZnO4", "defect": "Li on a site of Zn next to Mg on a site of Zn", "symbol": "Li_Zn–Mg_Zn", "charge": 1, "spin_S": "1", "method": "Every coupling is calculated by DFT, and not measured, in the plane-wave PAW program VASP 6.6.1 (a patched build), with the tensors as in Szász, Hornos, Marsman and Gali (Phys. Rev. B 88, 075202). Each is under its method's name: the screened hybrid HSE06; DD-PBE0, an unscreened hybrid with a share of 1/ε∞ = 0.247 of exact exchange (with ε∞ from r²SCAN in our DFT code); the meta-GGA r²SCAN; or the GGA PBEsol. With less exact exchange a trapped carrier tends to spread further. The cell has 168 sites, on r²SCAN's lattice from our DFT code, with the Γ point alone, a cutoff of 435 eV and the PAW files Ga_d_GW, In_d, Li_sv_GW, Mg_pv, O and Zn_GW. The starting structure and the spin came from an earlier search over sites, shapes and spins, in r²SCAN and HSE06 in our DFT code. HSE06 relaxed it at that spin, aiming at forces under 0.05 eV/Å. Each method was then made self-consistent at that one structure and spin, from HSE06's orbitals. The contact term includes VASP's perturbative term for the core's polarisation at O, which VASP finds with a GGA's potential in every method. It leaves out the frozen core's polarisation at Ga, In, Mg and Zn. No zero-field splitting is given, since this method can't give one for spins on heavier atoms or on separate anions. The calculation is scalar-relativistic, with no spin–orbit coupling, and so has no g shift and no orbital term. It has no vibrations either. Nuclear spins, moments and abundances are from EasySpin's table, after Stone (IAEA INDC(NDS)-0658 and 0650). For Zn the quadrupole moment is from Stone's later table (INDC(NDS)-0833).", "lab_check": "For nuclei other than transition-metal guests' own, the method passed its check against 73 measured couplings of 45 centres: HSE06's median error in a coupling's size was 7%, with 65 within 30%. DD-PBE0's was 7%, r²SCAN's 10% and PBEsol's 19%. HSE06's median error in 16 measured quadrupole couplings' sizes was 8%, and 58 of 71 centres had the point group of their source's model. Signs weren't checked, and many of the measured values were read from abstracts or from others' tables. Another 8 measured centres have no finished calculation.", "known_error": "In tests in HSE06 on a few centres, the largest coupling of the atom with the most spin changed by up to 7% in a cell twice as large (5 centres, in SiC, AlN, Si₃N₄ and HfO₂), by up to 3% with a higher cutoff and finer grids (9 centres), and by under 1% when relaxed further (10). In the first two of those tests, weaker couplings changed by up to 11% and 6%. All of those were at the Γ point. For five more centres in smaller cells of InGaZnO₄, In₂O₃ and ZnO, three of them at a mean-value point, the higher cutoff and finer grids changed none by over 4%. In narrower gaps the spin reaches further, and the errors are larger: for Se⁺ in Si, in PBEsol, 512 sites on a mesh changed the nearest Si's coupling by about 20%, and a weaker one by over a factor of two. Each PAW file was tested on a few small radicals or free ions, against all-electron X2C in PySCF in the same functional, with the coupling's operator by our own code. Each isotope below has VASP's error in a for the worst test with s-like spin, and for the worst with pure p or d spin, whose a comes from polarisation alone, where there was such a test. Those errors are percentages of the all-electron HSE06 value, and a positive one lies on the side away from zero. With p or d spin, much of r²SCAN's and PBEsol's difference from HSE06 in a is this error in the core's treatment, so b and the atoms' spins compare the functionals more fairly. The field gradients weren't tested in that way. Quadrupole couplings of B, Zn, Ga, Ge and In may be somewhat off. Searching 61 defects again, with three times the random moves, found a lower state at 7 of their 183 stable charges (4%).", "definitions": "Couplings are for H = S·A·I, with the state's whole spin S, and include the sign of the isotope's magnetic moment. The isotropic part a is the contact term. The axial part b is half of the dipolar principal value of largest size, so an axial tensor has a + 2b along its axis and a − b across it. At g = 2, 28.0 MHz splits a line by 1 mT. Vzz is the electric field gradient's principal value of largest size, and η is |Vxx − Vyy|/|Vzz|. In the methods other than HSE06, b and Vzz are from the principal values whose axes lie nearest to HSE06's. An atom's spin is the net spin, in electrons, of all the space that is nearer to it than to any other atom, so a vacancy's is shared among its neighbours. The parts by angular momentum are those within its PAW sphere, which misses much of a diffuse orbital and can take in some of a neighbour's. Places are in Å from the defect's middle. They and the axes are in the Cartesian frame of the primitive cell below. A small v is a vacancy.", "notes": ["The quadrupole coupling of Li may be somewhat too large. "], "structure_in_HSE06": {"in_words": "One Li lies on a 5-fold site of Zn, with 5 O at 1.92 to 2.38 Å. One Mg lies on a 5-fold site of Zn, with 5 O at 1.97 to 2.17 Å. Those two atoms are 3.12 Å apart.", "atoms_as_element_x_y_z_spin": ["Li 0.77 0.44 -1.28 -0.01", "Mg -0.77 -0.44 1.28 0.00", "O 0.84 0.49 -3.20 0.07", "O -0.87 -0.51 -0.89 0.00", "O -0.84 -2.39 1.04 0.00", "O -2.50 0.46 1.04 0.00", "O 0.95 2.41 -1.12 0.84", "O 2.57 -0.38 -1.12 0.84", "O 0.98 0.57 1.08 0.03", "O -0.71 -0.41 3.32 0.00"]}, "spin_on_all_atoms_by_element": {"HSE06": {"Ga": -0.03, "In": -0.01, "Li": -0.01, "Mg": 0.0, "O": 2.05, "Zn": 0.0}, "DD-PBE0": {"Ga": -0.03, "In": -0.01, "Li": -0.01, "Mg": 0.0, "O": 2.04, "Zn": 0.0}, "r²SCAN": {"Ga": -0.03, "In": -0.01, "Li": -0.01, "Mg": 0.0, "O": 2.02, "Zn": 0.03}, "PBEsol": {"Ga": -0.02, "In": 0.0, "Li": -0.01, "Mg": 0.0, "O": 1.94, "Zn": 0.09}}, "isotopes": {"⁷Li": {"I": "3/2", "γ/2π_MHz/T": 16.548, "Q_barn": -0.04, "natural_abundance_percent": 92.41, "tests_on_radicals": {"with s-like spin": {"all_electron_a_in_HSE06_MHz": 385, "VASP's_error_percent": {"HSE06": -5, "r²SCAN": -7, "PBEsol": -4}}}}, "²⁵Mg": {"I": "5/2", "γ/2π_MHz/T": -2.608, "Q_barn": 0.199, "natural_abundance_percent": 10.0, "tests_on_radicals": {"with s-like spin": {"all_electron_a_in_HSE06_MHz": -177, "VASP's_error_percent": {"HSE06": 0, "r²SCAN": -6, "PBEsol": 0}}, "VASP's_error_in_b_in_HSE06_percent": 1}}, "¹⁷O": {"I": "5/2", "γ/2π_MHz/T": -5.774, "Q_barn": -0.0256, "natural_abundance_percent": 0.038, "tests_on_radicals": {"with s-like spin": {"all_electron_a_in_HSE06_MHz": -275, "VASP's_error_percent": {"HSE06": 3, "r²SCAN": 15, "PBEsol": 6}}, "with pure p spin": {"all_electron_a_in_HSE06_MHz": -58.8, "VASP's_error_percent": {"HSE06": 5, "r²SCAN": 69, "PBEsol": 19}}, "VASP's_error_in_b_in_HSE06_percent": 2}}, "⁶⁹Ga": {"I": "3/2", "γ/2π_MHz/T": 10.248, "Q_barn": 0.171, "natural_abundance_percent": 60.108, "tests_on_radicals": {"with s-like spin": {"all_electron_a_in_HSE06_MHz": 1783, "VASP's_error_percent": {"HSE06": -1, "r²SCAN": -3, "PBEsol": 0}}, "with pure p spin": {"all_electron_a_in_HSE06_MHz": -310, "VASP's_error_percent": {"HSE06": 22, "r²SCAN": 31, "PBEsol": 5}}, "VASP's_error_in_b_in_HSE06_percent": -2}}, "¹¹⁵In": {"I": "9/2", "γ/2π_MHz/T": 9.386, "Q_barn": 0.77, "natural_abundance_percent": 95.71, "tests_on_radicals": {"with s-like spin": {"all_electron_a_in_HSE06_MHz": 3007, "VASP's_error_percent": {"HSE06": -3, "r²SCAN": 0, "PBEsol": 1}}, "with pure p spin": {"all_electron_a_in_HSE06_MHz": -489, "VASP's_error_percent": {"HSE06": -3, "r²SCAN": 2, "PBEsol": -2}}, "VASP's_error_in_b_in_HSE06_percent": 0}}, "⁶⁷Zn": {"I": "5/2", "γ/2π_MHz/T": 2.669, "Q_barn": 0.122, "natural_abundance_percent": 4.1, "tests_on_radicals": {"with s-like spin": {"all_electron_a_in_HSE06_MHz": 577, "VASP's_error_percent": {"HSE06": -2, "r²SCAN": -1, "PBEsol": 0}}, "VASP's_error_in_b_in_HSE06_percent": 3}}}, "about_the_shells": "No symmetry was imposed on the runs. The approximate point group has those of the crystal's operations that keep the nearby atoms within 0.07 Å (0.2 Å in a flexible network, if its bonds match), and the main spins and their couplings within 15%, in HSE06 or on a mesh if one was run. Spins and tensors are averaged over it, since the supercell and its k-point often have less symmetry than the defect. Where they split like nuclei by more than that, the group found is too low. A shell is the nuclei of one element that lie about as far from the defect's middle and whose principal values match within about 5% of the largest, by symmetry or by chance. Its values are their mean, and its place, neighbours and axis are those of one of them. Only the defect's own atoms, those with the most spin and the most strongly coupled are given, and none that lies nearly as close to the defect's image in the next cell. The values are for one frozen structure, whose spin can be gathered on fewer atoms than ESR finds. A real centre that hops or tunnels between like distortions shows their average, and one on another of the host's sites may differ.", "approximate_point_group": "Cs", "shells": [{"nucleus": "⁷Li", "count": 1, "role": "the defect's own", "place_Å": "0.77 0.44 -1.28", "from_the_nearest_atom_with_the_most_spin_Å": 1.99, "neighbours": "4 O at 1.92 to 1.99 Å", "spin_on_each_atom": {"HSE06": -0.009, "DD-PBE0": -0.009, "r²SCAN": -0.01, "PBEsol": -0.006}, "spin_in_its_sphere_in_HSE06": {"s": -0.001, "p": -0.002}, "isotropic_a_MHz": {"HSE06": -3.32, "DD-PBE0": -3.33, "PBEsol": -2.13}, "axial_b_MHz": {"HSE06": 1.26, "DD-PBE0": 1.26, "r²SCAN": 1.04, "PBEsol": 0.7}, "principal_values_in_HSE06_MHz": [-5.54, -3.62, -0.8], "axis_of_b_in_HSE06": "-0.50 0.87 0.00", "quadrupole_coupling_eQVzz/h_MHz": {"HSE06": -0.16, "DD-PBE0": -0.16, "r²SCAN": -0.14, "PBEsol": -0.09}}, {"nucleus": "²⁵Mg", "count": 1, "role": "the defect's own", "place_Å": "-0.77 -0.44 1.28", "from_the_nearest_atom_with_the_most_spin_Å": 4.11, "neighbours": "5 O at 1.97 to 2.17 Å", "spin_on_each_atom": {"HSE06": 0.0, "DD-PBE0": 0.0, "r²SCAN": 0.0, "PBEsol": 0.0}, "isotropic_a_MHz": {"HSE06": 0.09, "DD-PBE0": 0.09, "r²SCAN": 0.12, "PBEsol": 0.12}, "axial_b_MHz": {"HSE06": -0.05, "DD-PBE0": -0.05, "r²SCAN": -0.05, "PBEsol": -0.05}, "principal_values_in_HSE06_MHz": [0.15, 0.13, -0.01], "axis_of_b_in_HSE06": "0.73 0.42 -0.54", "quadrupole_coupling_eQVzz/h_MHz": {"HSE06": -2.24, "DD-PBE0": -2.24, "r²SCAN": -2.09, "PBEsol": -2.33}, "η_in_HSE06": 0.74}, {"nucleus": "¹⁷O", "count": 2, "role": "the one with the most spin in HSE06", "place_Å": "0.95 2.41 -1.12", "neighbours": "1 Ga at 1.92 Å, 1 Li at 1.99 Å and 1 Zn at 2.04 Å", "spin_on_each_atom": {"HSE06": 0.844, "DD-PBE0": 0.845, "r²SCAN": 0.742, "PBEsol": 0.54}, "spin_in_its_sphere_in_HSE06": {"s": 0.012, "p": 0.68}, "isotropic_a_MHz": {"HSE06": -25.3, "DD-PBE0": -25.0, "r²SCAN": -47.0, "PBEsol": -11.2}, "core's_part_of_a_in_HSE06_MHz": 54.4, "axial_b_MHz": {"HSE06": -63.6, "DD-PBE0": -63.7, "r²SCAN": -56.7, "PBEsol": -39.8}, "principal_values_in_HSE06_MHz": [-152, 38.6, 37.9], "axis_of_b_in_HSE06": "0.03 0.06 1.00", "quadrupole_coupling_eQVzz/h_MHz": {"HSE06": -13.8, "DD-PBE0": -13.8, "r²SCAN": -11.6, "PBEsol": -7.01}, "η_in_HSE06": 0.36}, {"nucleus": "⁶⁹Ga", "count": 2, "place_Å": "2.59 3.40 -1.18", "from_the_nearest_atom_with_the_most_spin_Å": 1.92, "neighbours": "5 O at 1.87 to 2.12 Å", "spin_on_each_atom": {"HSE06": -0.011, "DD-PBE0": -0.011, "r²SCAN": -0.011, "PBEsol": -0.007}, "spin_in_its_sphere_in_HSE06": {"s": -0.005, "p": -0.01}, "isotropic_a_MHz": {"HSE06": -41.2, "DD-PBE0": -40.8, "r²SCAN": -39.8, "PBEsol": -34.4}, "axial_b_MHz": {"HSE06": -0.6, "DD-PBE0": -0.59, "r²SCAN": -0.72, "PBEsol": -0.49}, "principal_values_in_HSE06_MHz": [-42.3, -41.1, -40.0], "quadrupole_coupling_eQVzz/h_MHz": {"HSE06": 12.9, "DD-PBE0": 12.9, "r²SCAN": 10.1, "PBEsol": 6.08}, "η_in_HSE06": 0.85}, {"nucleus": "⁶⁹Ga", "count": 2, "place_Å": "0.90 2.38 1.55", "from_the_nearest_atom_with_the_most_spin_Å": 2.67, "neighbours": "4 O at 1.84 to 1.87 Å", "spin_on_each_atom": {"HSE06": -0.004, "DD-PBE0": -0.004, "r²SCAN": -0.004, "PBEsol": -0.002}, "spin_in_its_sphere_in_HSE06": {"s": -0.002, "p": -0.004, "d": 0.001}, "isotropic_a_MHz": {"HSE06": -18.0, "DD-PBE0": -17.9, "r²SCAN": -18.3, "PBEsol": -11.7}, "axial_b_MHz": {"HSE06": 0.26, "DD-PBE0": 0.26, "r²SCAN": 0.26, "PBEsol": 0.18}, "principal_values_in_HSE06_MHz": [-18.4, -18.1, -17.5], "axis_of_b_in_HSE06": "0.04 0.85 0.53", "quadrupole_coupling_eQVzz/h_MHz": {"HSE06": 10.5, "DD-PBE0": 10.6, "r²SCAN": 10.4, "PBEsol": 10.6}, "η_in_HSE06": 0.13}, {"nucleus": "¹¹⁵In", "count": 2, "place_Å": "2.49 -0.45 -4.22", "from_the_nearest_atom_with_the_most_spin_Å": 3.1, "neighbours": "6 O at 2.15 to 2.26 Å", "spin_on_each_atom": {"HSE06": -0.003, "DD-PBE0": -0.003, "r²SCAN": -0.003, "PBEsol": -0.001}, "spin_in_its_sphere_in_HSE06": {"s": -0.001, "p": -0.002}, "isotropic_a_MHz": {"HSE06": -14.2, "DD-PBE0": -13.7, "r²SCAN": -18.4, "PBEsol": -21.9}, "axial_b_MHz": {"HSE06": -0.38, "DD-PBE0": -0.38, "r²SCAN": -0.43, "PBEsol": -0.43}, "principal_values_in_HSE06_MHz": [-14.9, -14.0, -13.6], "axis_of_b_in_HSE06": "0.31 0.07 0.95", "quadrupole_coupling_eQVzz/h_MHz": {"HSE06": 204, "DD-PBE0": 204, "r²SCAN": 194, "PBEsol": 197}, "η_in_HSE06": 0.54}, {"nucleus": "¹⁷O", "count": 1, "place_Å": "0.84 0.49 -3.20", "from_the_nearest_atom_with_the_most_spin_Å": 2.84, "neighbours": "1 Li at 1.92 Å and 3 In at 2.14 to 2.15 Å", "spin_on_each_atom": {"HSE06": 0.068, "DD-PBE0": 0.067, "r²SCAN": 0.105, "PBEsol": 0.123}, "spin_in_its_sphere_in_HSE06": {"s": 0.002, "p": 0.062}, "isotropic_a_MHz": {"HSE06": -5.82, "DD-PBE0": -5.81, "r²SCAN": -8.22, "PBEsol": -4.42}, "core's_part_of_a_in_HSE06_MHz": 5.1, "axial_b_MHz": {"HSE06": 3.14, "DD-PBE0": 3.11, "r²SCAN": 4.54, "PBEsol": 4.83}, "principal_values_in_HSE06_MHz": [-10.9, -6.95, 0.45], "axis_of_b_in_HSE06": "0.75 0.43 -0.49", "quadrupole_coupling_eQVzz/h_MHz": {"HSE06": 2.47, "DD-PBE0": 2.48, "r²SCAN": 2.22, "PBEsol": 1.73}, "η_in_HSE06": 0.21}, {"nucleus": "⁶⁷Zn", "count": 2, "place_Å": "2.49 -2.42 -1.24", "from_the_nearest_atom_with_the_most_spin_Å": 2.04, "neighbours": "4 O at 1.96 to 2.04 Å", "spin_on_each_atom": {"HSE06": -0.002, "DD-PBE0": -0.002, "r²SCAN": 0.003, "PBEsol": 0.012}, "spin_in_its_sphere_in_HSE06": {"s": -0.003, "p": -0.005, "d": 0.006}, "isotropic_a_MHz": {"HSE06": -6.63, "DD-PBE0": -6.57, "r²SCAN": -7.11, "PBEsol": -7.02}, "axial_b_MHz": {"HSE06": -0.35, "DD-PBE0": -0.35, "r²SCAN": -0.56, "PBEsol": -0.72}, "principal_values_in_HSE06_MHz": [-7.33, -6.36, -6.2], "axis_of_b_in_HSE06": "1.00 0.02 -0.08", "quadrupole_coupling_eQVzz/h_MHz": {"HSE06": 11.8, "DD-PBE0": 11.9, "r²SCAN": 10.7, "PBEsol": 8.04}, "η_in_HSE06": 0.44}], "agreement_between_methods": {"about": "Each is against HSE06. The overlap is 1 − Σ|s − s′|/Σ(|s| + |s′|) over all atoms, and is 1 where their spins are the same. The counts and the mean are over the shells above that have a principal value of 5 MHz or more in HSE06, and the mean is of the changes' sizes, in the principal value whose axis lies nearest to that of HSE06's largest. DD-PBE0 has nearly HSE06's share of exact exchange in this host, so their agreement is little test.", "DD-PBE0": {"overlap_of_the_atoms'_spins": 1.0, "shells_with_the_same_sign_of_a": "7 of 7", "same_strongest_shell": true, "mean_change_in_the_largest_principal_value_percent": 1}, "r²SCAN": {"overlap_of_the_atoms'_spins": 0.9, "shells_with_the_same_sign_of_a": "6 of 6", "same_strongest_shell": true, "mean_change_in_the_largest_principal_value_percent": 17}, "PBEsol": {"overlap_of_the_atoms'_spins": 0.71, "shells_with_the_same_sign_of_a": "7 of 7", "same_strongest_shell": true, "mean_change_in_the_largest_principal_value_percent": 36}}, "host_crystal": {"space_group": "P2/m", "primitive_cell_Å": ["6.6346 0.0248 0.0275", "-1.6479 2.8543 0.0000", "1.6985 0.9806 8.6074"], "supercell_matrix": [[-2, -3, 1], [0, 3, -1], [-1, -3, -1]], "nearest_image_Å": 13.2}, "run_times": ["a rough start in PBEsol or PBEsol+U, an HSE06 relaxation, and the couplings in HSE06 and then in the three other methods, in VASP (168 atoms): 7,429 s on 32 vCPUs (AMD EPYC)."]}